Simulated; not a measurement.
{"formula": "BaMn2FeH8", "space_group": "P-3", "property": "magnetic ground state among collinear orders", "method": {"name": "r²SCAN", "program": "dft", "known_error": "On insulators without a U in our tests, it told rightly whether a magnet has a net moment or is an antiferromagnet in 124 of 135, missed measured ordered moments by 0.4 μB on average, and gave an order to 9 of 22 that really have none. Its competing phases and elements may have used any of our builds. Put on one zero, their energies agreed within 0.13 meV per atom in nine of ten, but about one magnetic run in fifty ended in another state."}, "notes": ["The moments are spins alone, and a site's is that within a sphere whose radius is about 0.4 of its atom's shortest bond."], "caution": "Some of these results are doubtful; see the notes after them.", "structure": {"cell": {"a": 4.529, "c": 6.798}, "sites": [["Ba", "1a", 0, 0, 0], ["Mn", "2d", "1/3", "2/3", 0.4019], ["Fe", "1b", 0, 0, 0.5], ["H", "2d", "1/3", "2/3", 0.1267], ["H", "6g", 0.0936, 0.3169, 0.6356]], "relaxed_in": "r²SCAN", "starting_structure": "a calculated one from the Alexandria database"}, "values": {"magnetic_order": "antiferromagnetic", "kind_of_order_is_decided_in_this_method": true, "net_moment_μB_per_formula_unit": 0.0, "site_moments_μB": {"Mn": [3.56, -3.56]}, "list_of_orders": [{"order": "the ground state's order (spins opposed in all of the Mn–Mn pairs at 3.01 Å and all at 5.99 Å)", "energy_meV_per_magnetic_atom": -112}, {"order": "spins opposed in all of the Mn–Mn pairs at 3.01 Å and none at 5.99 Å", "energy_meV_per_magnetic_atom": -108}, {"order": "spins opposed in 2/3 of the Mn–Mn pairs at 3.01 Å and 1/3 at 5.99 Å", "energy_meV_per_magnetic_atom": -102}, {"order": "spins opposed in 2/3 of the Mn–Mn pairs at 3.01 Å and 2/3 at 5.99 Å", "energy_meV_per_magnetic_atom": -101}, {"order": "parallel spins", "energy_meV_per_magnetic_atom": 0}]}, "ground_state": {"method": "r²SCAN", "program": "dft", "energy_above_hull_meV_per_atom": 0}, "notes_on_the_results": {"notes": ["By their coarse meshes of k-points, the list's energies can be several meV off.", "Spins are opposed in all of the Mn–Mn pairs at 2.94 Å. The spins form alternating (101) layers, 1.6 to 1.8 Å apart.", "This is the lowest state found from ten collinear starts. The list's distances and energies, per Mn, are from rougher runs with fewer k-points, on the structure relaxed from parallel spins. With the two compared states relaxed and with the full k-points, this state lies 125 meV per Mn below parallel spins. The list leaves out further states, from −29 up.", "Without a U, the gap in r²SCAN of a compound with moments on an open d shell can be several times too narrow."]}}